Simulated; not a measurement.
{"formula": "Cr2FeC", "space_group": "Pnma", "property": "magnetic moments under pressure", "method": {"name": "r²SCAN, from cells of slightly less and more volume with the shape and atoms relaxed, at 0 K", "program": "dft", "known_error": "In our tests of r²SCAN on three strongly magnetic metals, the net moment's fall with pressure was within 12% of the measured one in two of them, but three times too small in YFe₂, and in 29 crystals whose d ln m/d ln V was 1 or more, another meta-GGA found no magnetic order in half, and typically differed by a factor of two in the rest."}, "notes": ["r²SCAN can give V, Cr or Mn moments that are too large, or that the real metal lacks, and may then make it far too soft. In one test, on ten metals in which a third or more of the atoms were of those elements and had at least 1 μB, three bulk moduli were 24 to 43% below the measured ones, and the rest within 18%.", "The remaining notes are on the crystal's structure and ground state.", "r²SCAN puts the magnetic metals Cr, Fe and Co too low in energy beside many of their compounds, so one that has been made can seem unstable, most of all where that element is among its competing phases.", "r²SCAN can give a metal moments that are too large, or that the real one lacks, and can choose the wrong order."], "caution": "The crystal's structure or ground state is in some doubt; see the notes after the results.", "structure": {"cell": {"a": 5.205, "b": 6.686, "c": 4.64}, "sites": [["Cr", "8d", 0.1851, 0.0655, 0.1669], ["Fe", "4c", 0.0387, 0.25, 0.6711], ["C", "4c", 0.372, 0.25, 0.4619]], "relaxed_in": "r²SCAN", "starting_structure": "a calculated one, made by putting other elements into a structure from the Materials Project or the Crystallography Open Database and relaxing it with the learned potential PET-OMat"}, "values": {"log_moment_slope_with_log_volume": 2.27, "hydrostatic_bulk_modulus_GPa": 146}, "ground_state": {"method": "r²SCAN", "program": "dft", "energy_above_hull_meV_per_atom": 131, "magnetic_order": "ferrimagnetic"}, "notes_on_the_results": {"notes": ["With 2% less and more volume (steps of 0.02 in ln V), and the shape and atoms relaxed, in the same magnetic order, the pressure changes by +3.04 and −2.78 GPa, which is a bulk modulus of 146 GPa. Each 1% of volume changes a by 0.23%, b by 0.38% and c by 0.39%.", "The integral of the spin density's size, which is 1.63 μB per atom, changes by −4.75% when squeezed and by +4.34% when stretched, so d ln m/d ln V is 2.27. The net moment changes by +0.037 and −0.022 μB per formula unit.", "The remaining notes are on the crystal's structure and ground state.", "In its magnetic order, a distortion strains the crystal by up to 0.9% and shifts atoms by up to 0.06 Å, which is averaged out in the structure that is given."]}, "run_times": {"this_property": ["r²SCAN relaxation in a fixed cell, 9 runs (16 atoms, 560 k-points, spin-polarised): from 44 s (3 steps) to 2.3 min (5 steps) on 16 vCPUs, summing to 11 min."]}}